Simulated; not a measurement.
{"formula": "Y2Ti2O7", "space_group": "Fd-3m", "property": "pair of antisites", "of": {"defect": "Ti and Y on each other's sites", "charge": 0}, "method": {"name": "r²SCAN supercell, relaxed in a fixed cell", "program": "dft", "known_error": "It wasn't checked against measurement; in seven tests a larger cell changed it by up to 0.34 eV, and may change it by more where the two atoms aren't neighbours or leave their sites."}, "notes": ["Two nearby atoms of unlike elements, from among Ti and Y, were exchanged in a supercell of 88 atoms that repeats every 10.1 Å, and all atoms were relaxed in the fixed cell.", "Only the neutral defect was calculated, though in a crystal with a gap a charged one may cost less.", "The remaining notes are on the crystal's structure and ground state.", "A real form can lie above another if it is made at high pressure or temperature. DFT can also misrank two forms, as r²SCAN puts rutile above anatase, and hcp Co above bcc.", "In a wide-gap oxide of Ti, V, Nb, Ta, Mo or W, the gap in r²SCAN is typically 0 to 15% below the measured edge of absorption, by our tests."], "values": {"energy_to_exchange_two_nearby_atoms_eV": 2.27}, "structure": {"origin_choice": 2, "cell": {"a": 10.095}, "sites": [["Y", "16c", 0, 0, 0], ["Ti", "16d", 0.5, 0.5, 0.5], ["O", "8a", 0.125, 0.125, 0.125], ["O", "48f", 0.4204, 0.125, 0.125]], "relaxed_in": "r²SCAN", "starting_structure": "a measured one from the Crystallography Open Database"}, "ground_state": {"method": "r²SCAN", "program": "dft", "energy_above_hull_meV_per_atom": 9, "magnetic_order": "none"}, "notes_on_the_results": {"notes": ["The pair is Ti–Y (3.57 Å), whose exchange takes 2.27 eV.", "The mean distance to the atoms that were nearest to each site goes from 1.96 to 2.22 Å with Y on Ti's site (6 O) and from 2.19 to 1.98 Å with Ti on Y's site (2 O). The distances that shorten by 0.4 Å or more, to under 3.6 Å, are 2 O–Ti from 2.48 to 1.89 Å, 1 O–Ti from 2.48 to 1.96 Å, 2 Ti–Ti from 3.57 to 3.14 Å, 1 O–Y from 3.78 to 2.67 Å, 1 O–Y from 3.78 to 3.12 Å, 1 O–Y from 3.78 to 3.34 Å and 6 more, which may include new bonds. Besides, 1 Ti and 2 O move by 0.6 to 0.8 Å.", "The crystal's gap in r²SCAN is 3.28 eV, and the swap leaves no level deep in it, and no free electrons or holes.", "A learned potential (PET-OMat) gave DFT its first guess. It also pushed the atoms around this pair to look for other minima, and the lowest that it reached in that way led DFT to the form that counts. Also relaxed: the same pair from its first guess, 0.43 eV higher.", "The remaining notes are on the crystal's structure and ground state.", "The crystal lies 9 meV per atom above another structure of this formula, one built by analogy with a form of Nd₂Ti₂O₇, in space group P2_1."]}, "run_times": {"this_property": ["The learned potential PET-OMat, relaxations of a supercell with an antisite pair (88 atoms, 1 defect position): 65 s on 16 vCPUs (AMD EPYC).", "r²SCAN relaxation in a fixed cell, 3 runs (88 atoms, 2×2×2 k-mesh): from 36 s to 44 s (both of those: 7 steps) on 16 vCPUs (AMD EPYC), summing to 2.0 min.", "r²SCAN single point, 6 runs (88 atoms): from 37 s (2×2×2 k-mesh, spin-polarised) to 77 s (3×3×3 k-mesh) on 16 vCPUs (AMD EPYC), summing to 5.5 min.", "r²SCAN single point, 2 runs (22 atoms): 7 s (32 k-points) and 10 s (108 k-points) on 4 vCPUs (AMD EPYC).", "Together these used 2.3 vCPU-hours.", "Its runs, timed or not, include those on the perfect crystal."]}}